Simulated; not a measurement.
{"formula": "BaO", "space_group": "Fm-3m", "property": "point defect", "of": {"defect": "interstitial O"}, "method": {"name": "r²SCAN supercell at one k-point, searched from several starting structures in PBEsol, relaxed in VASP, given its energies by single points in our DFT code, corrected for its size, and set against HSE06's band edges", "program": "VASP 6.6.1 for the supercells' structures, with our DFT code for their energies, our DFT code for the band edges and the permittivity, and pydefect 0.10.1 for the correction", "known_error": "This sort of defect wasn't checked systematically, but donors' levels deeper than 0.1 eV were 0.4 eV from measured ones on average, and anion vacancies' 0.6 eV; formation energies were 0.5 eV off for Schottky and Frenkel pairs, nearly all in halides, and a like calculation of neutral oxygen vacancies was 0.8 eV off. All those tests but the oxygen vacancies' had VASP's energies for the supercells, and not our DFT code's. The cells weren't relaxed again in our DFT code, which would usually change the energies only slightly."}, "notes": ["Charges from 0 to −2 were calculated, in a supercell of 54 atoms whose images lie 11.8 Å apart. There, at one mean-value k-point, away from Γ, VASP relaxed seven defect structures with PBEsol, and then, with r²SCAN, the best at each charge that the defect held. A relaxation stops, often at its first step in the second functional, once it is predicted to gain under 4 meV more in the first or 8 meV in the second, and that gain is counted. One that runs out of steps may have up to 50 meV left. The size correction (after Kumagai and Oba) uses a static permittivity of 59.", "The remaining notes are on the crystal's structure and ground state.", "The gap in r²SCAN is typically 20 to 30% too narrow, by our tests."], "caution": "Some of these results are doubtful; see the notes after them.", "structure": {"cell": {"a": 5.544}, "sites": [["Ba", "4a", 0, 0, 0], ["O", "4b", 0.5, 0.5, 0.5]], "relaxed_in": "r²SCAN", "starting_structure": "a measured one from the Crystallography Open Database"}, "values": {"host_band_gap_eV": 3.32, "stable_charges": [0, -2], "further_charges_may_be_stable": true, "transition_levels": [{"charges": "0/-2", "above_valence_band_eV": 2.05, "below_conduction_band_eV": 1.27}], "formation_energy_with_fermi_level_at_valence_band_top_eV": {"0": 0.72, "-1": 3.36, "-2": 4.83}, "formation_energy_with_fermi_level_in_mid_gap_eV": 0.72, "growth_for_these_energies": {"favours_the_defect": "most", "chemical_potentials_from_elements_at_0_K_eV": {"O": -1.1}, "in_equilibrium_with": ["O₂ gas at 1000 K and 1 bar"]}, "opposite_growth": {"chemical_potentials_from_elements_at_0_K_eV": {"O": -5.46}, "in_equilibrium_with": ["solid Ba₂O from our own calculations"], "adds_to_formation_energy_eV": 4.36}}, "ground_state": {"method": "r²SCAN", "program": "our DFT code", "energy_above_hull_meV_per_atom": 0, "magnetic_order": "none"}, "notes_on_the_results": {"notes": ["Aligned by the mean electrostatic potential, HSE06's valence-band top lies 0.71 eV below r²SCAN's, and its conduction-band bottom 0.29 eV above r²SCAN's, whose gap is 2.32 eV with the supercell's settings. Unless it is said below, a deep level stays put while those edges move, so its depth changes by that edge's shift.", "The formation energies and levels are from single points in our DFT code with r²SCAN, at the same k-point, on the structures that VASP relaxed: the perfect cell's and the defect's at charges of 0, −1 and −2. The elements' energies are our DFT code's too, as the chemical potentials are. The structures, the spins and the orbitals that decide which states count are VASP's. So are r²SCAN's own gap and band edges above.", "The level (0/−2) takes more than one electron at once (negative U), and there the charge −1 lies 0.59 eV higher.", "At a charge of −2, it has 4 Ba at 2.40 Å and 4 O at 2.84 Å. At a charge of 0, it has 1 O at 1.46 Å, and one O atom has moved 0.7 Å away from it.", "From its element at 0 K, whatever else that would form, it costs 1.10 eV less.", "No run was made at a positive charge, since the search stops where PBEsol shows no level of the defect's own for more holes, so such a state isn't ruled out.", "O₂ is taken as no richer than at 1000 K and 1 bar, and all else is at 0 K. With the Fermi level less than 0.91 eV below the conduction-band bottom its energy is below zero, so it would form until it had pushed the Fermi level back.", "Only the nearest neighbours are listed, so longer bonds may be left out. HSE06 often makes so wide a gap too narrow, by a few tenths of an eV or, in the widest, by over 2 eV, so levels may lie further from one edge or both than is given, and one just inside the true gap may be missed. The edges' error also passes into the formation energies of charged states, and of those with a shallow or localised carrier."]}, "run_times": {"this_property": ["Our DFT code, r²SCAN single point, 5 runs: from 3 s (2 atoms, 6×6×6 k-mesh) to 42 s (55 atoms, 1 k-point, spin-polarised, charged cell) on 4 vCPUs (Intel Xeon), summing to 1.7 min.", "Our DFT code, HSE06 single point (2 atoms, 6×6×6 k-mesh): 3 s on 16 vCPUs (AMD EPYC).", "Our DFT code, r²SCAN single point with band energies (2 atoms, 432 k-points, bands at 4 k-points): 3 s on 4 vCPUs (Intel Xeon).", "Our DFT code, r²SCAN DFPT Γ-point phonons, permittivity and Born charges with their ground state (2 atoms, 7×7×7 k-mesh, further k-points of its own for the field's response): 7 s on 4 vCPUs (Intel Xeon).", "pydefect, finite-size charge corrections, 5 runs: 1 to 2 s each on 4 vCPUs (AMD EPYC), summing to 9 s.", "Its runs, timed or not, include those on the perfect crystal, and any on an element, but not those behind its hull of competing phases."]}}